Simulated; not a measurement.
{"formula": "TeO2", "space_group": "Pbca", "property": "electric field gradients and quadrupole couplings", "method": {"name": "r²SCAN+rVV10", "program": "dft", "known_error": "In our tests on 74 crystals, 83 quadrupole couplings of various elements lay typically 10% from the measured ones, and within 25% four times in five, though small ones can be far off."}, "notes": ["The gradients are for atoms at rest. Vzz is the tensor's principal value of largest size. A coupling is the size of eQVzz/h, for the isotope's tabulated quadrupole moment Q (Stone, IAEA, INDC(NDS)-0833, 2021). A site's number counts its element's sites in the structure's order.", "Spin–orbit coupling is left out, which can move the gradients at and beside Te. In our tests it moved some heavy elements' by next to nothing, and Bi's in Bi₂Se₃ by over half.", "The remaining notes are on the crystal's structure and ground state.", "A real form can lie above another if it is made at high pressure or temperature. DFT can also misrank two forms, as r²SCAN puts rutile above anatase, and hcp Co above bcc.", "The gap in r²SCAN+rVV10 is typically 20 to 30% too narrow, by our tests."], "caution": "Some of these results are doubtful; see the notes after them.", "structure": {"cell": {"a": 5.358, "b": 5.611, "c": 12.159}, "sites": [["Te", "8c", 0.0205, 0.123, 0.1177], ["O", "8c", 0.139, 0.1697, 0.9715], ["O", "8c", 0.2137, 0.0808, 0.6666]], "relaxed_in": "r²SCAN+rVV10", "starting_structure": "a measured one from the Crystallography Open Database"}, "values": {"sites": {"Te": {"Vzz_1e21_V_per_m2": -49.4, "asymmetry": 0.26}, "O1": {"Vzz_1e21_V_per_m2": 11.0, "asymmetry": 0.8, "Vzz_axis": "at 15° to its shortest bond (to Te)", "isotope": "17O", "quadrupole_coupling_size_MHz": 6.81, "highest_NQR_line_MHz": 1.86}, "O2": {"Vzz_1e21_V_per_m2": 12.6, "asymmetry": 0.29, "Vzz_axis": "at 16° to its shortest bond (to Te)", "isotope": "17O", "quadrupole_coupling_size_MHz": 7.81, "highest_NQR_line_MHz": 2.3}}}, "ground_state": {"method": "r²SCAN+rVV10", "program": "dft", "energy_above_hull_meV_per_atom": 7, "magnetic_order": "none"}, "notes_on_the_results": {"notes": ["By Löwdin's projections, O1's p orbital along the axis of Vzz holds 1.47 electrons, and the two across it 1.78 each on average; O2's p orbital along the axis of Vzz holds 1.45 electrons, and the two across it 1.81 each on average. These counts move charge from anions to cations, so they compare only between sites with like neighbours, and to about 0.03 electron. They can explain a change of tens of percent in a gradient, but no smaller one.", "Where the asymmetry is near 1, Vzz's sign and axis say little.", "The remaining notes are on the crystal's structure and ground state.", "The crystal lies 7 meV per atom above another structure of this formula, a measured one (COD 1530871) in space group P4_32_12, whose strongest bonds, judged by their lengths, form a three-dimensional network."]}, "run_times": {"this_property": ["r²SCAN+rVV10 single point with electric field gradients (24 atoms, 100 k-points): 7 s on 16 vCPUs (AMD EPYC).", "r²SCAN+rVV10 single point (24 atoms, 100 k-points): 10 s on 16 vCPUs (AMD EPYC).", "Together these used 4.5 vCPU-minutes."]}}